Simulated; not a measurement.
{"material": "amorphous SiO₂/largely crystalline HfO₂ with an oxide layer of 50% Ba and 50% La", "family": "dipole layers between amorphous silica and largely crystalline hafnia", "design": {"dopant": "Ba", "codopant": "La", "share": 50}, "added_cations_1e14_per_cm2": {"Ba": 3.63, "La": 3.63}, "method": "Learned potentials made this structure. NEP89 quenched the two films, and PET-MAD relaxed them, and then, with every mass set to 25 u, melted the middle of the stack at 5000 K, held it at 3200 K for 4.5 ps, cooled it to 1400 K in 9 ps and then to 100 K, and relaxed it. r²SCAN at 500 eV (PAW, Γ point, dipole correction) then relaxed it for up to 12 steps, towards 0.12 eV/Å. Atoms tagged 0 stayed where the potentials put them, and those tagged 2 moved as one body. The undoped stacks' and crystalline oxides' values were calculated beforehand in the DFT code, with the same PAW files. A threshold shift is the vacuum step of a blank, which is the same stack with a layer of HfO₂, less this stack's.", "check_against_measurements": "This method missed its check: for six elements, differences between mean shifts were 0.32 V off, where 0.25 was allowed and predicting no change gives 0.44. That supports a large change's direction, and not its size. The other quantities are unchecked. No measured shift was compared for Ba.", "limits": "There is no silicon channel, gate metal or fixed charge, and the layer was put at the interface by hand. The potentials have no explicit long-range electrostatics. PET-MAD's energies favour large dipoles more than r²SCAN's do, so it probably exaggerates differences between layers. The slab's free faces can set its gap. The melt's height is fixed by an assumed volume for each oxide, which the added thickness mostly repeats.", "note": "This is one small glass. Its step scatters from glass to glass by 0.6 to 1.2 V, depending on the layer, so only the mean of many is a prediction. A state's shares are as the DFT code divides it among the atoms, and another division would give other shares.", "zero_of_the_shifts": "The blank only adds HfO₂ to HfO₂, which should shift nothing, yet its vacuum step lies 0.26 ± 0.05 V from that of the stack with no layer, for an unknown cause. So the zero of these shifts is unsure by about that much, and those from the blank were mostly more negative than the measured ones.", "threshold_shift_of_all_cells_V": {"mean": -1.017, "standard_error": 0.071, "cells": 128, "mean_from_the_stack_with_no_layer": -0.752}, "r2SCAN": {"vacuum_step_hafnia_less_silica_eV": -0.628, "slab_gap_eV": 3.912, "highest_filled_state_shares": {"Si": 0.0, "O": 0.89, "Hf": 0.01, "La": 0.03, "Ba": 0.07}, "lowest_empty_state_shares": {"Si": 0.04, "O": 0.16, "Hf": 0.0, "La": 0.79, "Ba": 0.01}, "threshold_shift_V": -0.613, "largest_force_left_eV_per_angstrom": 2.277, "dopants": {"Ba": {"effective_coordination_number": 6.6, "oxygen_bond_angstrom": 2.735, "share_of_its_oxygens_on_Si": 0.64, "share_of_its_oxygens_on_Hf": 0.32}, "La": {"effective_coordination_number": 5.21, "oxygen_bond_angstrom": 2.443, "share_of_its_oxygens_on_Si": 0.52, "share_of_its_oxygens_on_Hf": 0.48}}, "Si_O_Si_bridges": 42, "oxygens_on_one_Si": 12, "O_O_bonds": 0}, "structure_from_the_learned_potentials": {"cell_angstrom": [10.5, 10.5, 30.0], "elements": "Si Si O O O O Si Si O Si Si Si O O Si O O O O O Si Si Si O Si Si O O Si Si O Si O O O O O Si Si O O O O O O O O O O O Si O Si O O O Si O O O Si O O O O O O O O Si Si O O O O O Hf Hf Hf O O O Hf O O O O O Hf O Hf O Hf O O O O Hf O O Hf O Hf Hf Hf O O Hf Hf O Hf O O O O O Hf O O O O O Hf Hf Hf O Hf O Hf O O O O O O Hf O O O O O Hf O Hf La La La Ba O O O O O La O O O Ba O Ba Ba O", "tags": "111011101000100000101010100111110001000011100110010010100101111001100101112111111212122221212121122212221112112222121112212121122211112222221121111111111111111111", "positions_angstrom": [[1.097, 9.492, 15.811], [8.186, 1.049, 9.439], [1.499, 5.947, 9.966], [2.651, 1.291, 7.44], [10.109, 9.546, 16.471], [9.289, 1.554, 14.534], [4.344, 8.164, 12.605], [8.625, 1.405, 6.33], [3.515, 6.774, 12.828], [2.862, 2.906, 7.37], [1.826, 6.92, 8.723], [10.411, 3.842, 6.28], [4.565, 9.023, 13.957], [6.499, 3.457, 7.603], [7.624, 4.631, 7.647], [4.256, 3.054, 6.448], [7.015, 5.874, 6.824], [8.949, 10.359, 5.908], [5.772, 7.672, 11.996], [7.37, 8.236, 5.782], [0.297, 1.498, 14.042], [3.783, 0.12, 7.477], [3.11, 3.259, 10.406], [3.461, 9.398, 6.446], [7.38, 7.598, 11.876], [7.291, 8.768, 8.988], [8.755, 1.414, 7.973], [1.675, 4.943, 16.088], [0.922, 4.547, 14.727], [7.842, 4.639, 10.819], [1.646, 5.096, 13.313], [6.051, 2.424, 11.288], [2.096, 7.242, 5.577], [6.136, 8.044, 8.098], [7.091, 1.838, 5.844], [6.204, 1.58, 12.625], [9.135, 4.276, 7.193], [0.604, 6.722, 6.064], [6.324, 7.329, 6.634], [3.176, 3.6, 8.828], [1.244, 8.031, 15.177], [0.479, 1.253, 12.483], [6.468, 4.017, 11.453], [7.843, 4.937, 9.211], [9.776, 2.42, 5.698], [7.717, 8.13, 10.373], [1.696, 8.394, 9.438], [1.421, 3.504, 6.863], [3.222, 7.095, 7.9], [7.95, 6.055, 11.694], [3.409, 7.758, 6.421], [8.639, 8.682, 8.029], [3.271, 5.179, 12.878], [4.869, 7.239, 5.913], [3.538, 8.996, 11.412], [10.0, 7.893, 5.799], [8.78, 8.806, 6.38], [1.69, 0.139, 10.507], [7.026, 10.352, 9.236], [3.27, 4.533, 11.383], [0.647, 1.296, 10.884], [4.434, 2.329, 10.806], [9.642, 1.022, 10.264], [5.224, 0.85, 7.253], [3.758, 9.966, 8.938], [9.291, 4.047, 11.211], [1.588, 2.638, 10.632], [0.204, 5.249, 5.443], [0.657, 6.54, 7.681], [2.711, 9.47, 10.087], [5.748, 2.313, 6.731], [7.188, 2.106, 10.137], [5.201, 6.185, 16.312], [6.123, 2.502, 20.86], [7.841, 2.485, 24.551], [6.671, 9.364, 16.91], [7.279, 6.103, 18.725], [4.872, 4.278, 20.439], [4.715, 7.726, 20.418], [0.709, 7.47, 18.726], [3.62, 2.547, 20.823], [2.591, 5.99, 24.545], [9.886, 7.744, 20.298], [10.283, 2.488, 24.494], [0.827, 9.396, 20.704], [7.843, 5.984, 24.546], [2.585, 9.489, 24.549], [10.237, 7.741, 22.537], [8.988, 7.737, 24.124], [3.256, 7.667, 18.764], [6.401, 9.485, 23.024], [0.848, 2.504, 20.968], [8.989, 0.734, 24.126], [0.827, 4.174, 18.947], [7.514, 4.232, 22.734], [5.932, 7.672, 18.799], [8.799, 9.431, 20.637], [3.735, 0.736, 24.124], [4.987, 0.735, 22.539], [7.516, 0.733, 22.738], [2.197, 2.514, 19.474], [4.988, 7.734, 22.537], [3.735, 7.738, 24.121], [3.737, 4.237, 24.126], [9.856, 0.628, 20.407], [6.083, 9.468, 20.766], [3.351, 4.204, 18.845], [1.152, 5.99, 23.018], [7.24, 9.493, 18.832], [6.096, 6.007, 20.859], [6.401, 5.984, 23.023], [7.515, 7.736, 22.736], [4.987, 4.235, 22.541], [10.238, 0.736, 22.538], [0.845, 6.005, 20.885], [10.284, 5.989, 24.491], [2.121, 5.964, 19.282], [8.541, 0.611, 18.78], [3.56, 5.974, 20.679], [2.265, 7.74, 22.73], [2.266, 0.739, 22.732], [5.972, 0.77, 18.856], [6.4, 2.482, 23.024], [7.237, 2.352, 18.918], [1.149, 9.49, 23.019], [8.876, 2.631, 20.182], [4.742, 0.728, 20.437], [10.279, 9.49, 24.493], [1.152, 2.488, 23.021], [2.59, 2.489, 24.55], [8.131, 5.766, 17.029], [0.818, 0.839, 19.011], [8.828, 5.788, 20.096], [6.217, 4.26, 18.871], [5.026, 9.485, 24.491], [8.988, 4.234, 24.121], [5.032, 2.485, 24.498], [5.034, 5.989, 24.497], [7.836, 9.485, 24.557], [2.266, 4.238, 22.734], [3.567, 9.477, 20.531], [10.036, 4.23, 20.488], [10.238, 4.234, 22.536], [2.151, 9.586, 19.042], [4.647, 8.224, 16.484], [9.994, 7.063, 16.511], [0.064, 5.822, 11.647], [7.42, 4.0, 14.999], [7.914, 2.826, 17.192], [8.199, 8.272, 13.043], [4.081, 4.306, 13.912], [9.932, 5.136, 14.627], [8.552, 7.867, 18.683], [4.1, 4.236, 16.364], [3.277, 0.871, 18.93], [2.28, 9.664, 16.97], [1.221, 0.35, 14.814], [7.444, 10.238, 14.462], [5.164, 2.489, 15.667], [10.099, 1.822, 16.987], [3.925, 1.443, 13.837], [1.064, 2.881, 14.539]]}, "structure_after_r2SCAN": {"cell_angstrom": [10.5, 10.5, 30.0], "elements": "Si Si O O O O Si Si O Si Si Si O O Si O O O O O Si Si Si O Si Si O O Si Si O Si O O O O O Si Si O O O O O O O O O O O Si O Si O O O Si O O O Si O O O O O O O O Si Si O O O O O Hf Hf Hf O O O Hf O O O O O Hf O Hf O Hf O O O O Hf O O Hf O Hf Hf Hf O O Hf Hf O Hf O O O O O Hf O O O O O Hf Hf Hf O Hf O Hf O O O O O O Hf O O O O O Hf O Hf La La La Ba O O O O O La O O O Ba O Ba Ba O", "tags": "111011101000100000101010100111110001000011100110010010100101111001100101112111111212122221212121122212221112112222121112212121122211112222221121111111111111111111", "positions_angstrom": [[0.289, 9.014, 14.898], [8.18, 1.016, 9.416], [1.544, 6.174, 10.101], [2.651, 1.291, 7.44], [9.31, 9.207, 15.571], [8.871, 1.48, 13.902], [4.111, 7.759, 12.316], [8.625, 1.405, 6.33], [3.29, 6.441, 12.87], [2.862, 2.906, 7.37], [1.826, 6.92, 8.723], [10.411, 3.842, 6.28], [4.294, 8.698, 13.6], [6.499, 3.457, 7.603], [7.624, 4.631, 7.647], [4.256, 3.054, 6.448], [7.015, 5.874, 6.824], [8.949, 10.359, 5.908], [5.455, 7.174, 11.617], [7.37, 8.236, 5.782], [-0.049, 1.436, 13.765], [3.783, 0.12, 7.477], [3.04, 3.108, 10.313], [3.461, 9.398, 6.446], [7.083, 7.46, 11.844], [7.291, 8.768, 8.988], [8.755, 1.414, 7.973], [1.278, 4.856, 16.1], [0.58, 4.334, 14.743], [7.871, 4.611, 10.799], [1.557, 4.687, 13.418], [6.002, 2.368, 11.159], [2.096, 7.242, 5.577], [6.136, 8.044, 8.098], [7.091, 1.838, 5.844], [6.057, 1.484, 12.466], [9.135, 4.276, 7.193], [0.604, 6.722, 6.064], [6.324, 7.329, 6.634], [3.176, 3.6, 8.828], [0.18, 7.793, 13.796], [0.622, 1.642, 12.332], [6.46, 3.95, 11.406], [7.843, 4.937, 9.211], [9.776, 2.42, 5.698], [7.613, 8.276, 10.496], [1.541, 8.524, 9.058], [1.421, 3.504, 6.863], [3.222, 7.095, 7.9], [7.889, 6.046, 11.625], [3.409, 7.758, 6.421], [8.639, 8.682, 8.029], [3.121, 4.814, 12.873], [4.869, 7.239, 5.913], [3.308, 8.599, 11.162], [10.0, 7.893, 5.799], [8.78, 8.806, 6.38], [1.638, -0.039, 10.661], [7.026, 10.352, 9.236], [3.014, 4.319, 11.352], [0.615, 1.216, 10.759], [4.405, 2.238, 10.644], [9.605, 0.86, 10.259], [5.224, 0.85, 7.253], [3.758, 9.966, 8.938], [9.302, 4.091, 11.285], [1.567, 2.411, 10.207], [0.204, 5.249, 5.443], [0.657, 6.54, 7.681], [2.593, 9.371, 9.922], [5.748, 2.313, 6.731], [7.212, 2.115, 10.075], [4.818, 5.311, 16.174], [5.104, 1.623, 20.0], [6.772, 1.617, 23.702], [5.982, 8.409, 16.203], [6.215, 5.302, 17.631], [3.85, 3.411, 19.606], [3.655, 6.827, 19.592], [-0.241, 6.763, 17.841], [2.601, 1.628, 20.071], [1.522, 5.122, 23.696], [8.911, 6.824, 19.413], [9.213, 1.62, 23.645], [-0.199, 8.527, 19.89], [6.774, 5.116, 23.697], [1.515, 8.621, 23.699], [9.167, 6.873, 21.688], [7.918, 6.869, 23.275], [2.341, 6.846, 17.88], [5.331, 8.617, 22.174], [-0.182, 1.62, 20.126], [7.919, -0.134, 23.277], [-0.143, 3.253, 18.069], [6.444, 3.364, 21.885], [4.995, 6.972, 18.113], [7.797, 8.554, 19.787], [2.665, -0.132, 23.275], [3.917, -0.133, 21.69], [6.446, -0.135, 21.889], [1.246, 1.597, 18.694], [3.918, 6.866, 21.688], [2.665, 6.87, 23.272], [2.668, 3.369, 23.276], [8.901, -0.24, 19.568], [5.06, 8.655, 20.026], [2.428, 3.178, 18.035], [0.082, 5.122, 22.169], [6.324, 8.65, 18.248], [5.013, 5.126, 20.033], [5.332, 5.116, 22.174], [6.445, 6.868, 21.887], [3.917, 3.367, 21.692], [9.169, -0.132, 21.689], [-0.171, 5.16, 19.958], [9.214, 5.121, 23.642], [1.118, 5.103, 18.146], [7.589, -0.221, 17.943], [2.495, 5.079, 19.668], [1.195, 6.872, 21.88], [1.196, -0.129, 21.883], [5.02, -0.144, 18.035], [5.33, 1.614, 22.175], [6.238, 1.476, 18.12], [0.079, 8.622, 22.17], [7.903, 1.81, 19.278], [3.723, -0.166, 19.596], [9.209, 8.622, 23.644], [0.082, 1.62, 22.172], [1.52, 1.621, 23.7], [7.436, 4.984, 16.144], [-0.132, -0.075, 18.196], [7.797, 4.89, 19.133], [5.225, 3.368, 18.027], [3.956, 8.617, 23.642], [7.918, 3.366, 23.272], [3.962, 1.617, 23.648], [3.964, 5.121, 23.648], [6.767, 8.617, 23.707], [1.196, 3.37, 21.885], [2.531, 8.595, 19.698], [9.058, 3.427, 19.619], [9.168, 3.366, 21.686], [1.141, 8.65, 18.199], [3.947, 7.425, 15.844], [8.548, 6.944, 15.455], [0.039, 5.989, 11.909], [6.931, 3.503, 14.168], [6.858, 1.975, 16.344], [7.419, 7.953, 13.375], [4.102, 3.92, 13.712], [9.664, 4.98, 14.282], [7.582, 7.021, 17.827], [3.664, 3.261, 15.981], [2.316, -0.016, 18.077], [1.392, 8.67, 16.094], [0.696, 0.073, 14.315], [6.637, 10.223, 14.492], [4.278, 1.378, 15.187], [9.226, 1.404, 16.46], [3.422, 0.716, 13.074], [0.605, 2.66, 14.775]]}, "run_times": ["melt and quench of 2 cells with the learned potential PET-MAD, 64 runs (162 atoms): 1,986 to 5,332 s each on 4 vCPUs (AMD EPYC, Intel Xeon).", "r²SCAN relaxation, 128 runs (162 atoms): 138 to 1,000 s each on 16 vCPUs (AMD EPYC, Intel Xeon).", "HSE06 single point, 4 runs (162 atoms): 457 to 751 s each on 16 vCPUs (AMD EPYC)."]}